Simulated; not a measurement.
{"formula": "Ba2Sc2Bi2P", "space_group": "I4/mmm", "property": "orbital make-up of the electronic states", "method": {"name": "r²SCAN+rVV10, with Löwdin's projections of the states", "program": "our DFT code", "known_error": "In our tests on 61 crystals, our DFT code and VASP agreed within 0.05 eV on a centre and 1 point on a share nine times in ten, but another choice of orbitals often changes a share by 10 to 60% of itself, and typically moves a centre by 0.1 eV, or by 0.3 for an early metal's d and 0.7 for a metal's p."}, "notes": ["Our DFT code projects the states on free atoms' orbitals, made orthogonal by Löwdin's method, and our own script averages over energy, so counts and shares are approximate.", "A shell's centre is the mean energy of the middle 80% of its filled states, over all its element's atoms, and its marks are the means around their 10% and 90% points. Its count includes its share of the bonds, so a formally empty shell has one too.", "Energies are from the Fermi level, and states are counted down to −17 eV. A shell may have gaps between its marks, so its centre is a mean and needn't be a level. Weight in a distant band can pull a mark far out, and the centre too.", "Densities of states are of both spins, and are converged to about 5%, except beside narrow peaks and in dips. Those at the Fermi level are averaged over about 0.1 eV, so beside a steep edge they take in its tail.", "The rest of the states lies in shells that aren't named, such as most elements' outer s, or in no orbital, as between the atoms. Most metals' empty p shells aren't projected on, so their neighbours' counts and shares take in part of that weight.", "The empty d shell of Ba is projected on for the shares, and not for the counts.", "The d shells of Ba and Sc are wide enough to take in part of the neighbours' states, so their weight in the filled states and at the Fermi level can be too high.", "These states are calculated without spin–orbit coupling, which would split Ba 5p and Bi 6p."], "values": {"filled_shells": {"Ba 5p": {"electrons_per_atom": 6.0, "centre_eV": -14.65, "lower_mark_eV": -14.8, "upper_mark_eV": -14.2}, "Sc 3d": {"electrons_per_atom": 1.8, "centre_eV": -2.69, "lower_mark_eV": null, "upper_mark_eV": -0.4}, "Bi 6s": {"electrons_per_atom": 1.8, "centre_eV": -11.09, "lower_mark_eV": -11.5, "upper_mark_eV": -10.6}, "Bi 6p": {"electrons_per_atom": 4.5, "centre_eV": -2.62, "lower_mark_eV": -4.0, "upper_mark_eV": -1.7}, "P 3p": {"electrons_per_atom": 4.3, "centre_eV": -3.63, "lower_mark_eV": -4.9, "upper_mark_eV": -2.2}}, "states_at_the_fermi_level_per_eV_per_atom": 0.84, "mean_states_per_eV_per_atom_in_ranges_from_the_fermi_level": {"−1.5 to 0 eV": 0.17, "−0.3 to 0 eV": 0.38, "0 to 0.3 eV": 1.42, "0 to 1.5 eV": 1.15}, "shares_at_the_fermi_level_percent": {"Sc 3d": 50, "Ba 5d": 38, "Bi 6p": 3, "P 3p": 2, "the rest": 7}, "states_at_the_fermi_level_per_eV_per_atom_of_its_element": {"Ba 5d": 1.11, "Sc 3d": 1.47, "Bi 6s": 0.01, "Bi 6p": 0.085, "P 3p": 0.092}}, "structure": {"cell": {"a": 5.004, "c": 17.861}, "sites": [["Ba", "4e", 0, 0, 0.1727], ["Sc", "4c", 0, 0.5, 0], ["Bi", "4e", 0, 0, 0.3819], ["P", "2a", 0, 0, 0]], "relaxed_in": "r²SCAN+rVV10", "starting_structure": "a calculated one from the Alexandria database"}, "ground_state": {"method": "r²SCAN+rVV10", "program": "our DFT code", "energy_above_hull_meV_per_atom": 29, "magnetic_order": "none"}, "notes_on_the_results": {"notes": ["Part of Sc 3d lies far down, among the s bands, which pull its lower mark down to −7.3 eV, so that isn't given as a value.", "Within 1.5 eV of the Fermi level the density of states, per eV and atom and averaged over about 0.1 eV, is highest (1.52) at +0.20 eV. Within 1.5 eV of the Fermi level it is lowest (0.016) at −0.70 eV."]}, "run_times": {"this_property": ["Our DFT code, r²SCAN+rVV10 single point with density of states, 2 runs (7 atoms, 8×8×8 k-mesh, 14×14×14 k-mesh for the density of states): 26 to 29 s each on 16 vCPUs (AMD EPYC).", "Of these, the runs added for the analysis of the shells (methods run: r²SCAN+rVV10) used 7.7 vCPU-minutes.", "Of these, the runs added for the analysis of the Fermi level (methods run: r²SCAN+rVV10) used 6.9 vCPU-minutes.", "A calculation may also rest on runs that weren't added for it."]}}